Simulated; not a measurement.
{"formula": "NbV2C2", "space_group": "R-3m", "property": "electron–phonon coupling and superconductivity", "method": {"name": "Harmonic phonons and their coupling to the electrons by linear response in r²SCAN, without spin–orbit coupling, and then the isotropic Eliashberg equations, with an assumed μ* of 0.13, the conventional value (arXiv:cond-mat/9604124), which we take at the phonons' root mean square energy", "program": "dft", "known_error": "In our tests on 39 superconductors it gave 0.3 to 5.5 times the measured transition temperature, and typically 1.3 times, on 20 its λ was typically 1.5 times the value inferred from experiment, and a few metals that hardly superconduct, or don't, got transitions of up to 12 K."}, "notes": ["The mesh of phonons stands for a supercell 11 Å wide. The electrons' smearing of 0.4 eV, with which the phonons were calculated, can hide a weak charge-density wave. For the sums over the Fermi surface, the phonons and their coupling were interpolated onto a much denser mesh.", "In our test, V and two compounds of Ni got three to five times their measured transitions, and other crystals that are rich in V, Cr or Ni may too.", "Our own script gets the gap at 0 K, which is Δ and not 2Δ, from the isotropic transition by Mitrović's fit, the coherence length from that gap, and the penetration depth from λ and the plasma energy, as means over directions for a crystal without defects."], "caution": "Some of these results are doubtful; see the notes after them.", "structure": {"cell": {"a": 3.022, "c": 21.097}, "sites": [["Nb", "3a", 0, 0, 0], ["V", "6c", 0, 0, 0.2196], ["C", "6c", 0, 0, 0.3995]], "relaxed_in": "r²SCAN", "starting_structure": "a calculated one from the Alexandria database"}, "values": {"electron_phonon_coupling_lambda": 0.39, "lambda_by_the_element_that_moves": {"Nb": 0.09, "V": 0.19, "C": 0.1}, "three_lowest_branches_share_of_lambda_percent": 33, "most_strongly_coupled_share_of_the_zone_that_gives_half_of_lambda_percent": 40, "superconducting_temperature_K": 0.48, "superconducting_temperature_at_other_mu_star_K": {"0.10": 1.2, "0.16": 0.14}, "superconducting_temperature_anisotropic_K": 0.69, "superconducting_temperature_by_mcmillans_formula_K": 0.57, "superconducting_temperature_by_allen_and_dynes_formula_K": 0.58, "superconducting_gap_meV": 0.073, "london_penetration_depth_nm": 49, "coherence_length_nm": 910, "sommerfeld_coefficient_with_phonon_enhancement_mJ_per_K2_per_mol_of_formula_units": 8.2, "states_of_both_spins_at_fermi_level_per_eV_per_atom": 0.5, "plasma_energy_eV": 4.8, "root_mean_square_fermi_speed_1e6_m_per_s": 0.44, "coupling_weighted_logarithmic_mean_phonon_energy_meV": 34, "coupling_weighted_root_mean_square_phonon_energy_meV": 46, "lambda_times_mean_square_phonon_energy_meV2": 820, "phonon_energy_below_which_half_of_lambda_lies_meV": 30, "highest_phonon_energy_meV": 86}, "ground_state": {"method": "r²SCAN", "program": "dft", "energy_above_hull_meV_per_atom": 64, "magnetic_order": "none"}, "notes_on_the_results": {"notes": ["The anisotropic transition temperature is from equations that let the gap vary over the Fermi surface, and follow the density of states away from the Fermi level. At a quarter of that temperature, the middle 90% of the states at the Fermi level have gaps of 0.067 to 0.132 meV, a spread of 67% of their mean. With a transition under 1 K, that spread is unsure, and isn't among the values.", "With an eighth of the points on the mesh for the Fermi surface, λ comes out within 1%, and the transition within 0.1 K. The full mesh's density of states is within 3% of the converged one. The phonons' own mesh wasn't refined. The phonons were calculated directly at none of the wavevectors that would double the primitive cell, so an instability there could be missed."]}, "run_times": {"this_property": ["r²SCAN single point, 2 runs (5 atoms): 5 s (200 k-points) and 16 s (2,000 k-points) on 4 vCPUs (Intel Xeon).", "r²SCAN relaxation (5 atoms, 722 k-points, 5 steps): 6 s on 4 vCPUs (Intel Xeon 6975P-C).", "r²SCAN DFPT electron–phonon coupling with its ground state, Boltzmann resistivity and Eliashberg equations (5 atoms, 675 k-points, 25-point q-mesh, 12,800-point fine k- and q-mesh): 17 min on 16 vCPUs (AMD EPYC).", "Together these used 4.6 vCPU-hours."]}}